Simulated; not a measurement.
{"formula": "Rb2PbTh2Te6", "space_group": "C2/m", "property": "spin–orbit splittings at the band edges", "method": {"name": "r²SCAN with spin–orbit coupling", "program": "dft", "known_error": "In our tests on 11 semiconductors with no atom heavier than tellurium, r²SCAN's split-off energies were typically 5% under the measured ones (in Carrier and Wei, arXiv:cond-mat/0403409), while its gaps are usually too narrow, and its spin splittings have had only one test against measurement (Sakano et al., arXiv:1205.3005)."}, "notes": ["The bands, and so the gap, were made self-consistent with spin–orbit coupling, with no atom moved.", "The crystal has an inversion, which with time reversal keeps every level twofold, so no band's spins are split.", "Coordinates of k are in the reciprocal axes of the conventional cell.", "The remaining notes are on the crystal's structure and ground state.", "The gap in r²SCAN+rVV10 is typically 20 to 30% too narrow, by our tests.", "With spin–orbit coupling a gap in r²SCAN+rVV10 is usually too narrow, so it needn't be nearer the real one than the gap without."], "structure": {"cell": {"a": 7.936, "b": 13.784, "c": 8.891, "beta": 106.56}, "sites": [["Rb", "4g", 0, 0.1609, 0], ["Pb", "2c", 0, 0, 0.5], ["Th", "4h", 0, 0.3333, 0.5], ["Te", "4i", 0.2829, 0, 0.2924], ["Te", "8j", 0.2394, 0.1726, 0.7065]], "relaxed_in": "r²SCAN+rVV10", "starting_structure": "a calculated one from the Alexandria database"}, "values": {"r²SCAN_gap_without_the_coupling_eV": 2.21, "r²SCAN_gap_with_the_coupling_eV": 2.1, "valence_top_at": "near k = (0, 0.33, 0)", "conduction_bottom_at": "zone-boundary point k = (0, 1, 0)", "valence_spin_splitting_meV": 0, "valence_spin_splitting_coefficient_α_eV_Å": 0, "conduction_spin_splitting_meV": 0, "conduction_spin_splitting_coefficient_α_eV_Å": 0}, "ground_state": {"method": "r²SCAN+rVV10", "program": "dft", "energy_above_hull_meV_per_atom": 5, "magnetic_order": "none"}, "notes_on_the_results": {"notes": ["Without the coupling, neither edge is a threefold level that lies clear of the other bands, so no split-off energy is given."]}, "run_times": {"this_property": ["r²SCAN single point, 2 runs (11 atoms): 22 s (3×3×3 k-mesh) and 57 s (100 k-points) on 4 vCPUs (Intel Xeon).", "r²SCAN single point with band energies, 2 runs (11 atoms, 3×3×3 k-mesh): 18 s (bands at 66 k-points) and 18 s (bands at 62 k-points) on 16 vCPUs (Intel Xeon).", "r²SCAN+SOC single point with band energies (11 atoms, 3×3×3 k-mesh, with a search for the band edges over many further k-points): 24 s on 16 vCPUs (Intel Xeon).", "Together these used 21 vCPU-minutes."]}}